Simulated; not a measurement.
{"formula": "LiTlTcF6", "space_group": "P-31c", "property": "orbital make-up of the electronic states", "method": {"name": "r²SCAN, with Löwdin's projections of the states", "program": "our DFT code", "known_error": "In our tests on 61 crystals, our DFT code and VASP agreed within 0.05 eV on a centre and 1 point on a share nine times in ten, but another choice of orbitals often changes a share by 10 to 60% of itself, and typically moves a centre by 0.1 eV, or by 0.3 for an early metal's d and 0.7 for a metal's p."}, "notes": ["Our DFT code projects the states on free atoms' orbitals, made orthogonal by Löwdin's method, and our own script averages over energy, so counts and shares are approximate.", "A shell's centre is the mean energy of the middle 80% of its filled states, over all its element's atoms, and its marks are the means around their 10% and 90% points. Its count includes its share of the bonds, so a formally empty shell has one too.", "What a shell has below the lowest energy that is counted, as in the 2s bands of N, O and F, is left out, so its count can be short.", "Energies are from the valence-band top, and states are counted down to −12 eV, or −17 for Tl 6s. A shell may have gaps between its marks, so its centre is a mean and needn't be a level. Weight in a distant band can pull a mark far out, and the centre too.", "The shares of the highest filled and the lowest empty state are means over any states that are degenerate with them. Those within 0.3 eV can differ, since a flatter band nearby can outweigh that state.", "The rest of the states lies in shells that aren't named, such as most elements' outer s, or in no orbital, as between the atoms. Most metals' empty p shells aren't projected on, so their neighbours' counts and shares take in part of that weight.", "These states are calculated without spin–orbit coupling, which would split Tl 6p.", "The remaining notes are on the crystal's structure and ground state.", "r²SCAN can choose the wrong magnetic order, or give one to a crystal that really has none."], "caution": "The crystal's structure or ground state is in some doubt; see the notes after the results.", "structure": {"cell": {"a": 5.264, "c": 12.287}, "sites": [["Li", "2c", "1/3", "2/3", 0.25], ["Tl", "2b", 0, 0, 0], ["Tc", "2d", "2/3", "1/3", 0.25], ["F", "12i", 0.014, 0.3747, 0.6616]], "relaxed_in": "r²SCAN", "starting_structure": "a calculated one from the Alexandria database"}, "values": {"filled_shells": {"Tl 6s": {"electrons_per_atom": 1.9, "centre_eV": -2.37, "lower_mark_eV": -5.5, "upper_mark_eV": -1.4}, "Tl 6p": {"electrons_per_atom": 0.3, "centre_eV": -4.42, "lower_mark_eV": -6.1, "upper_mark_eV": -2.0}, "Tc 4d": {"electrons_per_atom": 4.5, "centre_eV": -3.28, "lower_mark_eV": -6.2, "upper_mark_eV": -0.1}, "F 2p": {"electrons_per_atom": 5.6, "centre_eV": -4.14, "lower_mark_eV": -5.9, "upper_mark_eV": -2.8}}, "shares_within_0.3_eV_of_the_valence_band_top_percent": {"Tc 4d": 63, "F 2p": 33, "Tl 6s": 2, "Tl 6p": 1, "the rest": 1}, "shares_within_0.3_eV_of_the_conduction_band_bottom_percent": {"Tc 4d": 82, "F 2p": 16, "Tl 6p": 1, "the rest": 1}, "shares_of_the_highest_filled_state_percent": {"Tc 4d": 57, "F 2p": 34, "Tl 6s": 6, "Tl 6p": 1, "the rest": 1}, "shares_of_the_lowest_empty_state_percent": {"Tc 4d": 82, "F 2p": 16, "Tl 6p": 2, "the rest": 1}}, "ground_state": {"method": "r²SCAN", "program": "our DFT code", "energy_above_hull_meV_per_atom": 27, "magnetic_order": "antiferromagnetic", "kind_of_order_is_decided_in_this_method": false}, "notes_on_the_results": {"notes": ["The remaining notes are on the crystal's structure and ground state.", "The magnetic order is undecided, since the lowest states are too close to rank with confidence.", "The gap depends on the order: in r²SCAN and on the same k-points, another state, with a net moment of 3.0 μB per formula unit, has a gap that is 0.16 eV narrower.", "Without a U, the gap in r²SCAN of a compound with moments on an open d shell can be several times too narrow."]}, "run_times": {"this_property": ["Our DFT code, r²SCAN single point with density of states (18 atoms, 108 k-points, 720-point k-mesh for the density of states, spin-polarised): 82 s on 16 vCPUs (Intel Xeon)."]}}